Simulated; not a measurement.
{"formula": "Rh2NiGa", "space_group": "Fm-3m", "property": "orbital make-up of the electronic states", "method": {"name": "r²SCAN, with Löwdin's projections of the states", "program": "our DFT code", "known_error": "In our tests on 61 crystals, our DFT code and VASP agreed within 0.05 eV on a centre and 1 point on a share nine times in ten, but another choice of orbitals often changes a share by 10 to 60% of itself, and typically moves a centre by 0.1 eV, or by 0.3 for an early metal's d and 0.7 for a metal's p."}, "notes": ["Our DFT code projects the states on free atoms' orbitals, made orthogonal by Löwdin's method, and our own script averages over energy, so counts and shares are approximate.", "A shell's centre is the mean energy of the middle 80% of its filled states, over all its element's atoms, and its marks are the means around their 10% and 90% points. Its count includes its share of the bonds, so a formally empty shell has one too.", "Energies are from the Fermi level, and states are counted down to −12 eV, or −17 for Ga 4s and Ga 4p. A shell may have gaps between its marks, so its centre is a mean and needn't be a level. Weight in a distant band can pull a mark far out, and the centre too.", "Densities of states are of both spins, and are converged to about 5%, except beside narrow peaks and in dips. Those at the Fermi level are averaged over about 0.1 eV, so beside a steep edge they take in its tail.", "The rest of the states lies in shells that aren't named, such as most elements' outer s, or in no orbital, as between the atoms. Most metals' empty p shells aren't projected on, so their neighbours' counts and shares take in part of that weight.", "The remaining notes are on the crystal's structure and ground state.", "r²SCAN can give a metal moments that are too large, or that the real one lacks, and can choose the wrong order."], "values": {"filled_shells": {"Rh 4d": {"electrons_per_atom": 8.4, "centre_eV": -2.91, "lower_mark_eV": -5.2, "upper_mark_eV": -1.0}, "Ni 3d": {"electrons_per_atom": 8.6, "centre_eV": -2.41, "lower_mark_eV": -4.4, "upper_mark_eV": -0.9}, "Ga 4s": {"electrons_per_atom": 1.2, "centre_eV": -7.5, "lower_mark_eV": -9.1, "upper_mark_eV": -2.3}, "Ga 4p": {"electrons_per_atom": 2.3, "centre_eV": -4.18, "lower_mark_eV": -6.3, "upper_mark_eV": -1.4}}, "states_at_the_fermi_level_per_eV_per_atom": 0.84, "mean_states_per_eV_per_atom_in_ranges_from_the_fermi_level": {"−1.5 to 0 eV": 1.04, "−0.3 to 0 eV": 0.45, "0 to 0.3 eV": 1.03, "0 to 1.5 eV": 0.55}, "shares_at_the_fermi_level_percent": {"Ni 3d": 50, "Rh 4d": 43, "Ga 4p": 4, "Ga 4s": 1, "the rest": 2}, "states_at_the_fermi_level_per_eV_per_atom_of_its_element": {"Rh 4d": 0.72, "Ni 3d": 1.68, "Ga 4s": 0.02, "Ga 4p": 0.12}}, "structure": {"cell": {"a": 5.923}, "sites": [["Rh", "8c", 0.25, 0.25, 0.25], ["Ni", "4a", 0, 0, 0], ["Ga", "4b", 0.5, 0.5, 0.5]], "relaxed_in": "r²SCAN", "starting_structure": "a calculated one from the Open Quantum Materials Database"}, "ground_state": {"method": "r²SCAN", "program": "our DFT code", "energy_above_hull_meV_per_atom": 0, "magnetic_order": "ferromagnetic"}, "notes_on_the_results": {"notes": ["Within 1.5 eV of the Fermi level the density of states, per eV and atom and averaged over about 0.1 eV, is highest (2.44) at −1.00 eV. It stays above half of that from −1.48 to −0.83 eV. Within 1.5 eV of the Fermi level it is lowest (0.25) at +0.65 eV."]}, "run_times": {"this_property": ["Our DFT code, r²SCAN single point with density of states (4 atoms, 10×10×10 k-mesh, 19×19×19 k-mesh for the density of states, spin-polarised): 25 s on 4 vCPUs (AMD EPYC)."]}}